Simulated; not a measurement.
{"film": "amorphous In–Ga–Zn oxide (In:Ga:Zn = 1:4:1)", "defect": "an oxygen vacancy", "method": "Plane-wave PAW DFT in VASP 6.6.1, with the potentials In_d, Ga_d_GW, Zn, O and H, at 450 eV, in a periodic amorphous cell of about 72 metal atoms, made self-consistent at the one k-point (¼, ¼, ¼). Each run begins with a rough one in PBEsol, which in a charged cell gives a BRMIX warning, as it starts from neutral atoms. Every run is a single point at a structure that r²SCAN relaxed in our DFT code, in a cell that a learned potential had quenched. A defect's structure is a minimum from a search about one site. It needn't be the lowest there, nor its charge the stable one. The cell has one defect for about 100 O, and a uniform background cancels any charge. Its O are matched to the perfect film's by the least movement, which also names any vacant site, and a distance from the defect is from the nearest of that site and its H. r²SCAN and LAK are meta-GGAs, and HSE06 is a screened hybrid. A quadrupole coupling, as NMR sees it, is C_Q = eQV_zz/h, where V_zz is the largest principal value in size of the electric field gradient at the nucleus, with the atoms at rest and no spin. η is that tensor's asymmetry, from 0 to 1, and near 1 the sign of C_Q means little. Q is 2.85783 for ²H, −25.58 for ¹⁷O, 772 for ¹¹⁵In, 107 for ⁷¹Ga and 122 for ⁶⁷Zn, in mb (Pyykkö, Mol. Phys. 116, 1328, 2018), the last good to 8%. The cores are frozen, so their polarisation is left out. The atoms described are any H, any hydroxyl's O, the nearest metal to any H on metal and, where electrons are trapped, the nearby metal or pair of metals whose spheres gain most s electrons in r²SCAN. Beside an H, those must also match the metals that hold the electrons in our DFT code. If that leaves no O or no metal, the most changed one is added, which is that within 4 Å whose 1s level the defect moves most, up or down. In, Ga and Zn count as bonded to O within 2.65, 2.35 and 2.5 Å, and to H within 2.45, 2.2 and 2.25, and H to O within 1.3.", "film's_making": "The film is modelled by 8 cubic, periodic and stoichiometric cells of 174 atoms, with no surface and no hydrogen of their own. A learned potential cooled each from a melt, at 10 K/ps from 1,900 to 700 K, at no pressure. r²SCAN relaxed the cells to zero pressure, though a cube keeps a shear stress of about 1 GPa, and aged them: it put a vacancy (neutral, and +2) or a proton at each O, or a hydride beside each metal atom, relaxed, undid that and relaxed again, and kept any form that was over 0.04 eV lower with no O–O or metal–metal bond. A wider search can still find lower ones. A sputtered or ALD film isn't made so, and its structure may differ.", "known_errors": "Against PySCF's r²SCAN with all electrons in 11 small molecules, the gradients at In, Ga and Zn were on average 10 to 12% too small with the usual potentials, and 2 to 4% with semicore ones, which free the next s and p shells. With either they were about 4% too small at O, and 3% too large at H. In four cells of amorphous InGaZnO₄, semicore potentials raised In's by 10%, Ga's by 9% and Zn's by 4%. No value here is corrected for that. In five defects' cells with the usual potentials, a cutoff of 600 eV or four k-points moved an element's in r²SCAN by under 1% on average. No larger cell was tried, and no second code has repeated a film.", "lab_check": "Against seven measured couplings of Zn, Ga and O in crystalline oxides and hydroxides, r²SCAN's median miss was 20%, which misses our bar of 15%, LAK's 20% and HSE06's 18%. r²SCAN's were 20 to 26% too small at three Ga, 43% at the one Zn, and up to 17% too large at three O. With semicore potentials, which we tried afterwards, its median miss was 18%. We found none at In or H, or in a film.", "series": "Quadrupole couplings: oxygen vacancies in amorphous In–Ga–Zn oxide (In:Ga:Zn = 1:4:1)", "cell": {"name": "cell 2, site 164", "atoms_with_no_defect": "In12 Ga48 Zn12 O102", "side_Å": 12.82, "film's_density_g/cm³": 5.53}, "charge": "+2", "metals_about_the_vacant_site_in_the_perfect_film": "In2Ga", "atoms_within_4_Å_of_the_defect_or_described_below,_by_their_numbers_in_this_cell,_xyz_in_Å": "the vacant site: 0.00 0.00 0.00; Ga 58: -0.78 1.83 0.99; O 119: -1.36 0.38 1.93; O 135: 1.10 2.02 1.00; In 9: 2.07 0.90 -1.10; O 150: -1.44 1.98 -0.74; In 8: -1.78 -1.53 1.15; O 113: -0.95 -2.49 -0.48; O 133: -2.97 -0.72 -0.58; Ga 57: 2.28 0.79 2.01; O 163: 0.68 2.06 -2.30; O 97: 3.15 0.15 0.56; In 6: -1.90 -1.75 -2.22; O 103: 1.39 -0.18 3.25; O 115: 2.50 -0.49 -2.49; Ga 41: -3.22 1.19 -1.16; O 125: -0.62 -0.68 -3.51; O 167: -0.68 -2.37 2.76; Zn 62: -0.80 1.33 -3.45; O 75: 1.31 -3.14 -1.98", "nuclei": [{"nucleus": "¹⁷O of atom 135", "is": "the most changed O within 4 Å", "neighbours_(and_how_many_O_each_metal_has)": "Ga at 1.89 Å (4 O), Ga at 1.98 Å (4 O), Ga at 1.98 Å (4 O), In at 2.57 Å (5 O)", "from_the_defect_Å": 2.51, "in_the_perfect_film": "Ga at 1.87 Å (4 O), Ga at 1.92 Å (5 O), Ga at 1.94 Å (4 O), In at 2.62 Å (6 O)", "moved_from_there_Å": 0.19, "in_the_perfect_film_in_r²SCAN": {"C_Q_MHz": 4.25, "η": 0.32}, "C_Q_MHz": {"r²SCAN": 3.52, "LAK": 3.36, "HSE06": 3.63}, "η": {"r²SCAN": 0.5, "LAK": 0.52, "HSE06": 0.5}}, {"nucleus": "¹¹⁵In of atom 9", "is": "the most changed metal within 4 Å", "neighbours": "O at 2.01, 2.03, 2.12, 2.17 and 2.57 Å; nearest metal Ga at 3.05 Å", "from_the_defect_Å": 2.51, "in_the_perfect_film": "O at 2.06, 2.11, 2.14, 2.20, 2.28 and 2.62 Å; nearest metal Ga at 3.01 Å", "moved_from_there_Å": 0.43, "in_the_perfect_film_in_r²SCAN": {"C_Q_MHz": -147, "η": 0.37}, "C_Q_MHz": {"r²SCAN": 320, "LAK": 314, "HSE06": 340}, "η": {"r²SCAN": 0.47, "LAK": 0.47, "HSE06": 0.45}}], "other_atoms_within_4_Å": {"columns": "the atom (and its neighbours), its distance from the defect in Å, C_Q in MHz in the perfect film in r²SCAN, the same here in r²SCAN, LAK and HSE06, and η here in r²SCAN", "rows": ["Ga 58 (4 O, was 5 O) 2.22 11.5 -7.5 -7.5 -7.9 0.44", "O 119 (InGaZn) 2.39 2.51 5.23 4.96 5.39 0.32", "O 150 (Ga3, was Ga4) 2.56 4.12 5.35 5.12 5.45 0.38", "In 8 (5 O, was 6 O) 2.61 -182 -86 -84 -91 0.57", "O 113 (In2Ga) 2.71 5.28 5.14 4.60 5.43 0.54", "O 133 (In2Ga2) 3.11 -2.53 -2.46 -2.49 -2.42 0.35", "Ga 57 (4 O) 3.14 22.8 28.5 28.7 29.6 0.65", "O 163 (InGa2Zn) 3.16 2.17 -2.59 -2.44 -2.74 0.94", "O 97 (InGaZn) 3.20 5.31 5.59 5.20 5.80 0.19", "In 6 (5 O) 3.41 -202 -165 -162 -174 0.90", "O 103 (Ga2Zn) 3.54 4.93 4.97 4.73 5.09 0.31", "O 115 (In2Ga) 3.56 4.46 4.92 4.46 5.21 0.84", "Ga 41 (5 O) 3.62 20.9 22.2 22.3 22.8 0.30", "O 125 (In2GaZn) 3.63 -3.52 -3.33 -3.18 -3.48 0.46", "O 167 (InGa2) 3.70 6.39 6.48 6.08 6.70 0.30", "Zn 62 (5 O) 3.78 -15.4 14.5 14.8 14.5 0.61", "O 75 (InGa2) 3.94 4.89 5.11 4.67 5.32 0.04"]}, "run_times": ["r²SCAN ground state, with core levels and field gradients, in VASP, 2 runs (173 to 174 atoms): 726 to 913 s each on 16 vCPUs (AMD EPYC).", "LAK ground state, with core levels and field gradients, in VASP (173 atoms): 1,243 s on 16 vCPUs (AMD EPYC).", "HSE06 ground state, with core levels and field gradients, in VASP (173 atoms): 2,674 s on 16 vCPUs (Intel Xeon)."]}